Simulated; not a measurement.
{"formula": "LaUO2Cl2", "space_group": "P4mm", "property": "magnetic ground state among collinear orders", "method": {"name": "r²SCAN+U (U = 1 eV on uranium)", "program": "dft", "known_error": "On oxides and halides of Ce and uranium we have tested it on only two measured magnets, which are too few to give its error."}, "notes": ["The moments are spins alone, and a site's is that within a sphere whose radius is about 0.4 of its atom's shortest bond.", "The values with spin–orbit coupling rest on a further run, with no atom moved and the spins started along c. All the others leave it out. A small change in an actinide's spin doesn't show that the coupling matters little.", "The moments on uranium are the spins alone, without the orbital moment, which opposes the spin and is usually as large or larger. The real moments on uranium, and their order, may be quite different, or they may vanish.", "In our tests on UO₂, CeO₂ and CeF₃, the gap in r²SCAN+U was about 1 to 3 eV too narrow (against the measured gaps in Chen and Kaltsoyannis, J. Phys. Chem. C 126, 11426, 2022; Lukens et al., Chemical Science, 2023; and Itoh et al., Journal of Luminescence, 2009).", "With spin–orbit coupling a gap in r²SCAN+U is usually too narrow, so it needn't be nearer the real one than the gap without."], "caution": "Some of these results are doubtful; see the notes after them.", "structure": {"cell": {"a": 4.082, "c": 6.929}, "sites": [["La", "1a", 0, 0, 0], ["U", "1b", 0.5, 0.5, 0.3555], ["O", "2c", 0.5, 0, 0.18], ["Cl", "1a", 0, 0, 0.5461], ["Cl", "1b", 0.5, 0.5, 0.8105]], "relaxed_in": "r²SCAN+U (U = 1 eV on uranium)", "starting_structure": "a calculated one from the Open Quantum Materials Database"}, "values": {"magnetic_order": "antiferromagnetic", "kind_of_order_is_decided_in_this_method": true, "net_moment_μB_per_formula_unit": 0.0, "site_moments_μB": {"U": [2.4, -2.4]}, "with_spin_orbit": {"sizes_of_spin_moments_μB": {"U": 2.28}}, "without_it_on_the_same_k_points": {"sizes_of_spin_moments_μB": {"U": 2.4}}, "list_of_orders": [{"order": "the ground state's order (spins opposed in all of the U–U pairs at 4.08 Å, none at 5.77 Å and all at 6.93 Å)", "energy_meV_per_magnetic_atom": -13.7}, {"order": "spins opposed in all of the U–U pairs at 4.08 Å, none at 5.77 Å and none at 6.93 Å", "energy_meV_per_magnetic_atom": -13.6}, {"order": "spins opposed in half of the U–U pairs at 4.08 Å, all at 5.77 Å and all at 6.93 Å", "energy_meV_per_magnetic_atom": -7.2}, {"order": "spins opposed in half of the U–U pairs at 4.08 Å, all at 5.77 Å and none at 6.93 Å", "energy_meV_per_magnetic_atom": -7.2}, {"order": "parallel spins", "energy_meV_per_magnetic_atom": 0}]}, "ground_state": {"method": "r²SCAN+U", "program": "dft", "energy_above_hull_meV_per_atom": 0}, "notes_on_the_results": {"notes": ["By their coarse meshes of k-points, the list's energies can be several meV off.", "Spins are opposed in all of the U–U pairs at 4.08 Å and in none at 5.77 Å. The spins form alternating (111) layers, 2.7 Å apart.", "This is the lowest state found from seven collinear starts. The list's distances and energies, per U, are from rougher runs with fewer k-points, on the structure relaxed from parallel spins. With the full k-points, and relaxed only where that promised a gain, this state lies 13.7 meV per U below parallel spins. Relaxing this order promised next to no gain, so its structure is the one to which the parallel start relaxed. The list leaves out further states, from +0.1 up.", "The electrons with a U may settle in several states, and this is the lowest that a search found in this cell."]}}